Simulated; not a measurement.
{"formula": "Ag2CO3", "space_group": "P2_1/m", "property": "Seebeck coefficient against doping and temperature", "of": {"carriers": "electrons"}, "method": {"name": "Boltzmann equation at a constant relaxation time, on HSE06's bands with spin–orbit coupling, as our own script fitted them to its levels and r²SCAN's", "program": "The DFT code and BoltzTraP2 26.3.1", "known_error": "In our tests on 16 doped crystals with gaps under 1 eV in r²SCAN, it missed 66 measured coefficients by 20 μV/K in the median, and nine in ten by under 70. Our checks add no k-points between the lines that a note describes, so a value can occasionally be off by several times what they show, above all where many bands cross near an edge, as in a supercell."}, "notes": ["Each mass is that of one parabolic band with as many electrons and the same conductivity or Seebeck coefficient.", "The values without an axis are for grains of all orientations side by side. In so low a symmetry the axes are the conductivity's principal ones, which are found anew at each doping and temperature.", "While one sign of carrier conducts, the coefficient depends on how the relaxation time changes with energy, and not on its length. The second set of values has scattering in proportion to the density of states, which in doped crystals missed measurements by more, nearly always falling short, and sometimes had the wrong sign.", "The highest power factor is sought among the dopings of 10¹⁷ to 10²¹ per cm³ that give the coefficient the carriers' own sign, and leave the Fermi level within 0.5 eV of the gap.", "Doping only moves the Fermi level in the static crystal's bands, which is crude at 10²¹ per cm³. Phonon drag and polarons are left out, and whether the crystal can be so doped or so heated isn't calculated.", "The remaining notes are on the crystal's structure and ground state.", "r²SCAN puts Cu's and Ag's filled d levels too high, so such a compound's gap is typically 0.8 to 1.5 eV too narrow, and can close."], "values": {"net_doping_per_cm3": [1e+18, 1e+19, 1e+20, 1e+21], "seebeck_coefficient_microvolt_per_K": {"300 K": [-473, -278, -108, -26], "600 K": [-562, -365, -178, -50], "900 K": [-614, -416, -224, -73]}, "seebeck_coefficient_with_scattering_by_density_of_states_microvolt_per_K": {"300 K": [-430, -237, -78, -15], "600 K": [-518, -321, -140, -29], "900 K": [-569, -371, -182, -44]}, "seebeck_coefficient_by_axis_microvolt_per_K": {"best conducting": {"300 K": [-472, -276, null, -25], "600 K": [-560, -363, -176, -49], "900 K": [-611, -414, -222, -72]}, "second": {"300 K": [-475, -280, -110, -25], "600 K": [-564, -367, -180, -50], "900 K": [-616, -418, -226, -72]}, "third": {"300 K": [null, null, null, -28], "600 K": [null, null, null, -56], "900 K": [null, null, null, -82]}}, "conductivity_over_relaxation_time_1e18_per_ohm_m_s": {"300 K": [null, null, null, 35], "600 K": [0.038, 0.38, 3.8, 35], "900 K": [0.038, 0.38, 3.7, 35]}, "conductivity_over_relaxation_time_by_axis_1e18_per_ohm_m_s": {"best conducting": {"300 K": [0.071, 0.71, null, 60], "600 K": [0.069, 0.69, 6.8, 60], "900 K": [0.067, 0.67, 6.6, 59]}, "second": {"300 K": [0.03, 0.3, 3.0, 28], "600 K": [0.03, 0.3, 3.0, 28], "900 K": [0.03, 0.3, 3.0, 28]}, "third": {"300 K": [null, null, null, 17], "600 K": [null, null, null, 17], "900 K": [null, null, null, 17]}}, "undoped_seebeck_coefficient_microvolt_per_K": {"900 K": -243}, "undoped_seebeck_coefficient_with_scattering_by_density_of_states_microvolt_per_K": {"900 K": -893}, "undoped_seebeck_coefficient_by_axis_microvolt_per_K": {"best conducting": {"900 K": -342}, "second": {"900 K": 149}, "third": {"900 K": null}}, "undoped_conductivity_over_relaxation_time_1e18_per_ohm_m_s": {"900 K": 8.6e-05}, "undoped_conductivity_over_relaxation_time_by_axis_1e18_per_ohm_m_s": {"best conducting": {"900 K": 0.00014}, "second": {"900 K": 9e-05}, "third": {"900 K": null}}, "undoped_carriers_of_each_sign_per_cm3": {"900 K": 1400000000000000.0}, "fermi_level_above_the_conduction_band_bottom_eV": {"300 K": [-0.08, -0.01, 0.08, 0.41], "600 K": [-0.21, -0.09, 0.06, 0.41], "900 K": [-0.36, -0.18, 0.02, 0.39]}, "conductivity_mass_in_electron_masses": {"300 K": [null, null, null, 0.8], "600 K": [0.73, 0.73, 0.74, 0.81], "900 K": [0.75, 0.75, 0.75, 0.82]}, "seebeck_mass_in_electron_masses": {"300 K": [0.85, 0.85, 0.85, 0.85], "600 K": [0.85, 0.85, 0.85, 0.84], "900 K": [0.85, 0.85, 0.85, 0.84]}, "highest_power_factor_over_relaxation_time_1e10_W_per_m_K2_s": {"300 K": null, "600 K": 13, "900 K": 22}, "doping_at_that_power_factor_per_cm3": {"300 K": null, "600 K": 2e+20, "900 K": 3e+20}, "seebeck_coefficient_at_that_power_factor_microvolt_per_K": {"300 K": null, "600 K": -137, "900 K": -139}, "gap_of_these_bands_eV": 1.87}, "structure": {"cell": {"a": 3.181, "b": 9.642, "c": 4.904, "beta": 93.62}, "sites": [["Ag", "4f", 0.236, 0.0716, 0.2007], ["C", "2e", 0.797, 0.25, 0.7148], ["O", "2e", 0.9738, 0.25, 0.9603], ["O", "4f", 0.2906, 0.6348, 0.4068]], "relaxed_in": "r²SCAN", "starting_structure": "a measured one from the Crystallography Open Database"}, "ground_state": {"method": "r²SCAN", "program": "dft", "energy_above_hull_meV_per_atom": 0, "magnetic_order": "none"}, "notes_on_the_results": {"notes": ["The bands are r²SCAN's, corrected by a fit to HSE06's own levels at 45 k-points. Near the edges the fit misses a point that is left out of it by about 1 meV, on average.", "The bands have a gap of 1.87 eV, against a gap of 0.81 eV in r²SCAN with spin–orbit coupling.", "Within 0.3 eV of their bottom, the conduction bands have minima at Γ (one valley).", "The sums count the calculated bands' states within 1.2 eV of the band edges, with BoltzTraP2's limit on the Fermi function's argument (fd._FD_XMAX) set to 60. For the second set, our script finds the mean squared velocity at each energy in bins of 0.005 meV, on up to eight randomly shifted k-meshes.", "BoltzTraP2 interpolated the bands from 1,415 k-points that symmetry leaves distinct, and misses further points near the edges by about 1 meV. The crystal's lattice planes lie up to 9.6 Å apart, so each k-point near a band edge was put on a line of 12 across the zone, at right angles to those planes. As a check, the sums were repeated with lines of half as many, and with a Fourier series that is smoother from one line to the next, each time with other random shifts. That changes the given tables of Seebeck coefficients and conductivities by 5% or less, with a coefficient's size taken as at least 86 μV/K and at most 500. Any that it changes by over 5%, or doesn't give, is null, as is an axis's coefficient wherever its conductivity is. So is any mass or power factor that rests on one, or itself changes by over 10%, or whose best doping isn't settled.", "The undoped values hang on the gap, and the coefficient above all on the assumption that electrons and holes have the same relaxation time. At 900 K they hold only for a perfect crystal, since a real one's defects can outnumber so few carriers. At 300 and 600 K so few carriers cross the gap that they aren't given."]}, "run_times": {"this_property": ["r²SCAN+SOC single point with band energies, 16 runs (12 atoms, 135 k-points): from 16 s (bands at 14 k-points) to 2.3 min (bands at 116 k-points) on 16 vCPUs, summing to 21 min.", "Gaussian-process model of a hybrid's correction to the bands, 3 runs: 1 s each on 4 vCPUs (AMD EPYC), summing to 3 s.", "HSE06+SOC single point with band energies, 2 runs (12 atoms, 24 k-points, light settings): 3.2 min (bands at 13 k-points) and 4.1 min (bands at 18 k-points) on 16 vCPUs (AMD EPYC).", "BoltzTraP2, band interpolation and Boltzmann transport, 3 runs (12 atoms, 5 bands): from 20 s to 24 s (both of those: 1,415 irreducible k-points) on 4 vCPUs (AMD EPYC), summing to 65 s.", "BoltzTraP2, band interpolation and search for valleys (12 atoms, 5 bands, 494 irreducible k-points): 5 s on 4 vCPUs (AMD EPYC).", "Together these used 7.7 vCPU-hours."]}}